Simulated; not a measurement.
{"formula": "CaTi2O5", "space_group": "C2", "property": "Seebeck coefficient against doping and temperature", "of": {"carriers": "electrons"}, "method": {"name": "Boltzmann equation at a constant relaxation time, on HSE06's bands with spin–orbit coupling, as our own script fitted them to its levels and r²SCAN's", "program": "The DFT code and BoltzTraP2 26.3.1", "known_error": "In our only tests with gaps over 1 eV in r²SCAN, on three oxides and TiCoSb, whose gaps reach 2.2 eV, it fell short of all 14 measured coefficients, typically by a third. Our checks add no k-points between the lines that a note describes, so a value can occasionally be off by several times what they show, above all where many bands cross near an edge, as in a supercell."}, "notes": ["Each mass is that of one parabolic band with as many electrons and the same conductivity or Seebeck coefficient.", "The values without an axis are for grains of all orientations side by side. In so low a symmetry the axes are the conductivity's principal ones, which are found anew at each doping and temperature.", "While one sign of carrier conducts, the coefficient depends on how the relaxation time changes with energy, and not on its length. The second set of values has scattering in proportion to the density of states, which in doped crystals missed measurements by more, nearly always falling short, and sometimes had the wrong sign.", "The highest power factor is sought among the dopings of 10¹⁷ to 10²¹ per cm³ that give the coefficient the carriers' own sign, and leave the Fermi level within 0.5 eV of the gap.", "Doping only moves the Fermi level in the static crystal's bands, which is crude at 10²¹ per cm³. Phonon drag and polarons are left out, and whether the crystal can be so doped or so heated isn't calculated.", "The remaining notes are on the crystal's structure and ground state.", "The gap in r²SCAN is typically 20 to 30% too narrow, by our tests."], "structure": {"cell": {"a": 16.836, "b": 3.795, "c": 9.074, "beta": 100.66}, "sites": [["Ca", "2a", 0, 0, 0], ["Ca", "4c", 0.1613, 0.9964, 0.5229], ["Ti", "4c", 0.0404, 0.5142, 0.7061], ["Ti", "4c", 0.1551, 0.494, 0.1916], ["Ti", "4c", 0.2075, 0.4923, 0.8706], ["O", "2b", 0, 0.494, 0.5], ["O", "4c", 0.0448, 0.993, 0.7195], ["O", "4c", 0.0447, 0.4928, 0.1776], ["O", "4c", 0.1135, 0.4931, 0.9359], ["O", "4c", 0.1568, 0.4947, 0.6751], ["O", "4c", 0.1696, 0.9937, 0.1654], ["O", "4c", 0.1956, 0.4951, 0.3889], ["O", "4c", 0.2376, 0.993, 0.8936]], "relaxed_in": "r²SCAN", "starting_structure": "a guess, made by putting other elements into another crystal's structure, and relaxing or resizing it with learned potentials"}, "values": {"net_doping_per_cm3": [1e+18, 1e+19, 1e+20, 1e+21], "seebeck_coefficient_microvolt_per_K": {"300 K": [-520, -324, -146, -42], "600 K": [-615, -417, -226, -78], "900 K": [-670, -472, -277, -108]}, "seebeck_coefficient_with_scattering_by_density_of_states_microvolt_per_K": {"300 K": [-466, -272, -102, -12], "600 K": [-556, -359, -171, -39], "900 K": [-610, -412, -219, -64]}, "seebeck_coefficient_by_axis_microvolt_per_K": {"best conducting": {"300 K": [-523, -327, -151, -50], "600 K": [-626, -428, -238, -90], "900 K": [-684, -486, -292, -122]}, "second": {"300 K": [-518, -322, -142, -28], "600 K": [-602, -405, -212, -55], "900 K": [-648, -450, -255, -80]}, "third": {"300 K": [-512, -316, -136, 4], "600 K": [-586, -388, -193, -13], "900 K": [-624, -425, -228, -40]}}, "conductivity_over_relaxation_time_1e18_per_ohm_m_s": {"300 K": [0.026, 0.26, 2.5, 19], "600 K": [0.024, 0.23, 2.3, 18], "900 K": [0.021, 0.21, 2.1, 17]}, "conductivity_over_relaxation_time_by_axis_1e18_per_ohm_m_s": {"best conducting": {"300 K": [0.045, 0.45, 4.4, 40], "600 K": [0.043, 0.43, 4.2, 39], "900 K": [0.041, 0.41, 4.1, 38]}, "second": {"300 K": [0.023, 0.23, 2.2, 13], "600 K": [0.019, 0.19, 1.9, 12], "900 K": [0.016, 0.16, 1.5, 11]}, "third": {"300 K": [0.01, 0.1, 0.93, 3.4], "600 K": [0.008, 0.079, 0.74, 3.1], "900 K": [0.006, 0.06, 0.56, 2.8]}}, "fermi_level_above_the_conduction_band_bottom_eV": {"300 K": [-0.09, -0.03, 0.05, 0.25], "600 K": [-0.24, -0.12, 0.01, 0.23], "900 K": [-0.42, -0.24, -0.05, 0.21]}, "conductivity_mass_in_electron_masses": {"300 K": [1.1, 1.1, 1.1, 1.5], "600 K": [1.2, 1.2, 1.2, 1.6], "900 K": [1.3, 1.3, 1.4, 1.7]}, "seebeck_mass_in_electron_masses": {"300 K": [1.2, 1.2, 1.3, 1.4], "600 K": [1.3, 1.3, 1.3, 1.4], "900 K": [1.3, 1.3, 1.3, 1.3]}, "highest_power_factor_over_relaxation_time_1e10_W_per_m_K2_s": {"300 K": 5.4, "600 K": 14, "900 K": 22}, "doping_at_that_power_factor_per_cm3": {"300 K": 1e+20, "600 K": 3e+20, "900 K": 5e+20}, "seebeck_coefficient_at_that_power_factor_microvolt_per_K": {"300 K": -132, "600 K": -147, "900 K": -156}, "gap_of_these_bands_eV": 3.61}, "ground_state": {"method": "r²SCAN", "program": "dft", "energy_above_hull_meV_per_atom": 44, "magnetic_order": "none"}, "notes_on_the_results": {"notes": ["The bands are r²SCAN's, corrected by a fit to HSE06's own levels at 36 k-points. Near the edges the fit misses a point that is left out of it by about 4 meV, on average.", "The bands have a gap of 3.61 eV, against a gap of 2.51 eV in r²SCAN with spin–orbit coupling.", "Within 0.3 eV of their bottom, the conduction bands have minima at the zone-boundary point k = (1, 0, −0.5) (one valley) and at the zone-boundary point k = (1, 0, 0) (one valley, 0.21 eV higher). Here k is in the reciprocal axes of the conventional cell. Valleys with a barrier of under 15 meV between them count as one. Where two bands cross, the interpolation can make the crossing look like a valley.", "The sums count the calculated bands' states within 1.2 eV of the band edges, with BoltzTraP2's limit on the Fermi function's argument (fd._FD_XMAX) set to 60. For the second set, our script finds the mean squared velocity at each energy in bins of 0.005 meV, on up to eight randomly shifted k-meshes.", "BoltzTraP2 interpolated the bands from 2,019 k-points that symmetry leaves distinct, and misses further points near the edges by about 1 meV. The crystal's lattice planes lie up to 8.9 Å apart, so each k-point near a band edge was put on a line of 16 across the zone, at right angles to those planes. As a check, the sums were repeated with lines of half as many, and with a Fourier series that is smoother from one line to the next, each time with other random shifts. That changes the given tables of Seebeck coefficients and conductivities by 5% or less, with a coefficient's size taken as at least 86 μV/K and at most 500.", "The remaining notes are on the crystal's structure and ground state.", "The crystal lies 44 meV per atom above another structure of this formula, one built by analogy with a form of CaGe₂O₅, in space group Pbam."]}, "run_times": {"this_property": ["r²SCAN+SOC single point with band energies, 8 runs (24 atoms, 36 k-points): from 16 s (bands at 5 k-points) to 89 s (bands at 48 k-points) on 16 vCPUs, summing to 5.4 min.", "Gaussian-process model of a hybrid's correction to the bands, 3 runs: 1 to 3 s each on 4 vCPUs (AMD EPYC), summing to 6 s.", "HSE06+SOC single point with band energies, 4 runs (24 atoms, 15 k-points, light settings): from 95 s to 4.3 min (both of those: bands at 6 k-points) on 32 vCPUs, summing to 10 min.", "r²SCAN+SOC single point with band energies, 24 runs (24 atoms, 36 k-points): from 67 s (bands at 74 k-points) to 9.9 min (bands at 75 k-points) on 16 vCPUs (Intel Xeon), summing to 82 min.", "BoltzTraP2, band interpolation and Boltzmann transport, 3 runs (24 atoms, 28 bands): from 33 s to 42 s (both of those: 2,019 irreducible k-points) on 4 vCPUs (AMD EPYC), summing to 1.8 min.", "BoltzTraP2, band interpolation and search for valleys (24 atoms, 28 bands, 236 irreducible k-points): 3 s on 4 vCPUs (AMD EPYC).", "Together these used 29 vCPU-hours."]}}